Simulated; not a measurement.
{"formula": "NaNb2PS10", "space_group": "C2/c", "property": "electric field gradients and quadrupole couplings", "method": {"name": "r²SCAN+rVV10", "program": "dft", "known_error": "In our tests on 74 crystals, 83 quadrupole couplings of various elements lay typically 10% from the measured ones, and within 25% four times in five, though small ones can be far off."}, "notes": ["The gradients are for atoms at rest. Vzz is the tensor's principal value of largest size. A coupling is the size of eQVzz/h, for the isotope's tabulated quadrupole moment Q (Stone, IAEA, INDC(NDS)-0833, 2021). A site's number counts its element's sites in the structure's order.", "The remaining notes are on the crystal's structure and ground state.", "The gap in r²SCAN+rVV10 is typically 20 to 30% too narrow, by our tests."], "structure": {"cell": {"a": 24.829, "b": 7.773, "c": 12.921, "beta": 91.41}, "sites": [["Na", "8f", 0.0576, 0.0038, 0.115], ["Nb", "8f", 0.1413, 0.4332, 0.2218], ["Nb", "8f", 0.1418, 0.44, 0.5132], ["P", "8f", 0.1037, 0.1039, 0.3697], ["S", "8f", 0.0512, 0.0904, 0.8717], ["S", "8f", 0.0678, 0.3858, 0.6473], ["S", "8f", 0.0685, 0.3778, 0.0784], ["S", "8f", 0.0702, 0.3488, 0.3648], ["S", "8f", 0.1489, 0.1017, 0.2393], ["S", "8f", 0.1508, 0.1093, 0.5018], ["S", "8f", 0.1579, 0.3474, 0.8666], ["S", "8f", 0.2112, 0.451, 0.3708], ["S", "8f", 0.2126, 0.3688, 0.097], ["S", "8f", 0.2132, 0.3834, 0.6445]], "relaxed_in": "r²SCAN+rVV10", "starting_structure": "a calculated one from the Materials Project"}, "values": {"sites": {"Na": {"Vzz_1e21_V_per_m2": -1.07, "asymmetry": 0.62, "Vzz_axis": "towards a neighbouring S", "isotope": "23Na", "quadrupole_coupling_size_MHz": 2.7, "highest_NQR_line_MHz": 1.43}, "Nb1": {"Vzz_1e21_V_per_m2": 4.64, "asymmetry": 0.78, "isotope": "93Nb", "quadrupole_coupling_size_MHz": 35.9, "highest_NQR_line_MHz": 5.69}, "Nb2": {"Vzz_1e21_V_per_m2": 5.0, "asymmetry": 0.69, "isotope": "93Nb", "quadrupole_coupling_size_MHz": 38.7, "highest_NQR_line_MHz": 6.2}, "P": {"Vzz_1e21_V_per_m2": 1.99, "asymmetry": 0.68}, "S1": {"Vzz_1e21_V_per_m2": 16.9, "asymmetry": 0.14, "isotope": "33S", "quadrupole_coupling_size_MHz": 28.4, "highest_NQR_line_MHz": 14.3}, "S2": {"Vzz_1e21_V_per_m2": 20.9, "asymmetry": 0.15, "isotope": "33S", "quadrupole_coupling_size_MHz": 35.1, "highest_NQR_line_MHz": 17.6}, "S3": {"Vzz_1e21_V_per_m2": 21.3, "asymmetry": 0.12, "isotope": "33S", "quadrupole_coupling_size_MHz": 35.7, "highest_NQR_line_MHz": 17.9}, "S4": {"Vzz_1e21_V_per_m2": 13.8, "asymmetry": 0.05, "isotope": "33S", "quadrupole_coupling_size_MHz": 23.1, "highest_NQR_line_MHz": 11.5}, "S5": {"Vzz_1e21_V_per_m2": 16.2, "asymmetry": 0.7, "isotope": "33S", "quadrupole_coupling_size_MHz": 27.2, "highest_NQR_line_MHz": 14.7}, "S6": {"Vzz_1e21_V_per_m2": 16.1, "asymmetry": 0.72, "isotope": "33S", "quadrupole_coupling_size_MHz": 27.0, "highest_NQR_line_MHz": 14.6}, "S7": {"Vzz_1e21_V_per_m2": 19.2, "asymmetry": 0.4, "isotope": "33S", "quadrupole_coupling_size_MHz": 32.2, "highest_NQR_line_MHz": 16.6}, "S8": {"Vzz_1e21_V_per_m2": 20.9, "asymmetry": 0.26, "isotope": "33S", "quadrupole_coupling_size_MHz": 35.0, "highest_NQR_line_MHz": 17.7}, "S9": {"Vzz_1e21_V_per_m2": 19.3, "asymmetry": 0.14, "isotope": "33S", "quadrupole_coupling_size_MHz": 32.5, "highest_NQR_line_MHz": 16.3}, "S10": {"Vzz_1e21_V_per_m2": 19.2, "asymmetry": 0.15, "isotope": "33S", "quadrupole_coupling_size_MHz": 32.3, "highest_NQR_line_MHz": 16.2}}}, "ground_state": {"method": "r²SCAN+rVV10", "program": "dft", "energy_above_hull_meV_per_atom": 0, "magnetic_order": "none"}, "run_times": {"this_property": ["r²SCAN+rVV10 single point with electric field gradients (56 atoms, 36 k-points): 46 s on 16 vCPUs (AMD EPYC)."]}}